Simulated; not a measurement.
{"formula": "CrW3S8", "space_group": "P-6m2", "property": "magnetic moments under pressure", "method": {"name": "r²SCAN+rVV10, from cells of slightly less and more volume with the shape and atoms relaxed, at 0 K", "program": "dft", "known_error": "In our tests of r²SCAN on three strongly magnetic metals, the net moment's fall with pressure was within 12% of the measured one in two of them, but three times too small in YFe₂, and in 29 crystals whose d ln m/d ln V was 1 or more, another meta-GGA found no magnetic order in half, and typically differed by a factor of two in the rest."}, "notes": ["Its molecules, chains or layers are only weakly bound to one another, so the modulus, and any slope per GPa, is rough.", "The values leave out spin–orbit coupling.", "The remaining notes are on the crystal's structure and ground state.", "r²SCAN+rVV10 can give a metal moments that are too large, or that the real one lacks, and can choose the wrong order."], "caution": "Some of these results are doubtful; see the notes after them.", "structure": {"cell": {"a": 3.165, "c": 24.793}, "sites": [["Cr", "1a", 0, 0, 0], ["W", "1d", "1/3", "2/3", 0.5], ["W", "2g", 0, 0, 0.2488], ["S", "2g", 0, 0, 0.437], ["S", "2h", "1/3", "2/3", 0.0582], ["S", "2i", "2/3", "1/3", 0.1857], ["S", "2i", "2/3", "1/3", 0.3118]], "relaxed_in": "r²SCAN+rVV10", "starting_structure": "a calculated one, made by putting other elements into a structure from the Materials Project or the Crystallography Open Database and relaxing it with the learned potential PET-OMat"}, "values": {"log_moment_slope_with_log_volume": 0.57, "hydrostatic_bulk_modulus_GPa": 36.5}, "ground_state": {"method": "r²SCAN+rVV10", "program": "dft", "energy_above_hull_meV_per_atom": 48, "magnetic_order": "antiferromagnetic"}, "notes_on_the_results": {"notes": ["With 2% less and more volume (steps of 0.02 in ln V), and the shape and atoms relaxed, in the same magnetic order, the pressure changes by +0.83 and −0.63 GPa, which is a bulk modulus of 36.5 GPa. Each 1% of volume changes a by 0.08% and c by 0.83%.", "The integral of the spin density's size, which is 0.19 μB per atom, changes by −1.25% when squeezed and by +1.05% when stretched, so d ln m/d ln V is 0.57.", "Its elastic constants didn't settle whether the structure is mechanically stable, and these results are for it with its symmetry kept.", "The remaining notes are on the crystal's structure and ground state.", "A non-collinear magnetic order, of which none was calculated, is likely to be lower.", "In its magnetic order, a distortion shifts atoms by up to 0.01 Å, which is averaged out in the structure that is given.", "The ground state's bands, in r²SCAN+rVV10, touch or overlap only slightly, and that functional can close a real gap."]}, "run_times": {"this_property": ["r²SCAN+rVV10 relaxation in a fixed cell, 6 runs (48 atoms, 96 k-points, spin-polarised): from 4.7 min (1 step) to 12 min (4 steps) on 16 vCPUs (AMD EPYC), summing to 48 min."]}}